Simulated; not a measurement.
{"material": "amorphous SiO₂/largely crystalline HfO₂ with an oxide layer of 75% Sr and 25% Y", "family": "dipole layers between amorphous silica and largely crystalline hafnia", "design": {"dopant": "Y", "codopant": "Sr", "share": 75}, "added_cations_1e14_per_cm2": {"Sr": 5.44, "Y": 1.81}, "method": "Learned potentials made this structure. NEP89 quenched the two films, and PET-MAD relaxed them, and then, with every mass set to 25 u, melted the middle of the stack at 5000 K, held it at 3200 K for 4.5 ps, cooled it to 1400 K in 9 ps and then to 100 K, and relaxed it. r²SCAN at 500 eV (PAW, Γ point, dipole correction) then relaxed it for up to 12 steps, towards 0.12 eV/Å. Atoms tagged 0 stayed where the potentials put them, and those tagged 2 moved as one body. The undoped stacks' and crystalline oxides' values were calculated beforehand in the DFT code, with the same PAW files. A threshold shift is the vacuum step of a blank, which is the same stack with a layer of HfO₂, less this stack's.", "check_against_measurements": "This method missed its check: for six elements, differences between mean shifts were 0.32 V off, where 0.25 was allowed and predicting no change gives 0.44. That supports a large change's direction, and not its size. The other quantities are unchecked. Measured with Sr alone, in other stacks: the most negative of five caps of unknown dose (Kirsch et al., Applied Physics Letters, 2008), whose shifts were 0.25 to 0.6 V in size (Sivasubramani et al., VLSI Symposium 2007). Measured with Y alone, in other stacks: −0.14 V for 0.1 nm of its oxide, and −0.22 V for 0.7 nm (Zheng et al., IEEE Transactions on Electron Devices, 2022).", "limits": "There is no silicon channel, gate metal or fixed charge, and the layer was put at the interface by hand. The potentials have no explicit long-range electrostatics. PET-MAD's energies favour large dipoles more than r²SCAN's do, so it probably exaggerates differences between layers. The slab's free faces can set its gap. The melt's height is fixed by an assumed volume for each oxide, which the added thickness mostly repeats.", "note": "This is one small glass. Its step scatters from glass to glass by 0.6 to 1.2 V, depending on the layer, so only the mean of many is a prediction. A state's shares are as the DFT code divides it among the atoms, and another division would give other shares.", "zero_of_the_shifts": "The blank only adds HfO₂ to HfO₂, which should shift nothing, yet its vacuum step lies 0.26 ± 0.05 V from that of the stack with no layer, for an unknown cause. So the zero of these shifts is unsure by about that much, and those from the blank were mostly more negative than the measured ones.", "threshold_shift_of_all_cells_V": {"mean": -1.021, "standard_error": 0.069, "cells": 126, "mean_from_the_stack_with_no_layer": -0.76}, "r2SCAN": {"vacuum_step_hafnia_less_silica_eV": 0.376, "slab_gap_eV": 3.75, "highest_filled_state_shares": {"O": 0.95, "Si": 0.0, "Hf": 0.05, "Sr": 0.0, "Y": 0.0}, "lowest_empty_state_shares": {"O": 0.65, "Si": 0.22, "Hf": 0.01, "Sr": 0.08, "Y": 0.03}, "threshold_shift_V": -2.23, "largest_force_left_eV_per_angstrom": 0.105, "dopants": {"Sr": {"effective_coordination_number": 5.44, "oxygen_bond_angstrom": 2.552, "share_of_its_oxygens_on_Si": 0.65, "share_of_its_oxygens_on_Hf": 0.58}, "Y": {"effective_coordination_number": 4.47, "oxygen_bond_angstrom": 2.201, "share_of_its_oxygens_on_Si": 0.89, "share_of_its_oxygens_on_Hf": 0.22}}, "Si_O_Si_bridges": 38, "oxygens_on_one_Si": 20, "O_O_bonds": 0}, "structure_from_the_learned_potentials": {"cell_angstrom": [10.5, 10.5, 29.0], "elements": "O O O O O O O O O O Si O O Si O Si O Si Si Si O O Si O Si Si O O O O O O O O O Si Si Si Si O O O O Si Si Si Si O O O O O O Si O Si Si Si O Si Si O O O Si O O O O O O O Hf O O Hf O O O Hf Hf O Hf O Hf Hf Hf Hf O Hf O O Hf O O O Hf Hf Hf O O O O O O O O O O O O Hf Hf O Hf Hf O O O Hf O O Hf O O O O O Hf O O O O O O Hf O O Hf O O O O Hf O Sr O Sr O Y Sr O Sr O Sr O O Sr O Y O", "tags": "00000010100110011001011100111000000101111111001101010010101110101011111111121122221111221121212211222221111222121122121111112121212212212211222211111111111111111", "positions_angstrom": [[5.554, 1.892, 6.168], [6.562, 4.452, 5.66], [10.26, 9.547, 7.605], [0.335, 1.472, 8.724], [4.855, 10.169, 7.532], [3.696, 0.195, 5.192], [0.125, 6.837, 10.255], [0.95, 10.071, 5.278], [2.262, 8.73, 13.534], [6.982, 8.707, 7.633], [5.445, 3.518, 6.462], [3.246, 3.843, 14.572], [5.542, 10.402, 12.311], [2.313, 3.588, 6.096], [0.058, 5.784, 7.871], [3.522, 7.188, 9.529], [1.118, 2.601, 11.666], [0.138, 5.9, 6.256], [1.889, 1.726, 8.328], [8.488, 8.967, 13.197], [4.656, 7.613, 8.438], [2.324, 6.549, 8.641], [2.405, 5.194, 14.31], [7.991, 3.513, 9.251], [2.177, 0.62, 5.652], [10.296, 10.442, 8.934], [0.504, 3.651, 17.189], [2.645, 0.501, 12.243], [5.504, 4.973, 12.548], [8.821, 9.131, 5.575], [3.919, 3.954, 6.004], [5.776, 3.847, 8.052], [0.394, 7.495, 5.907], [2.238, 0.575, 7.26], [6.264, 9.827, 5.392], [6.1, 9.155, 11.517], [7.304, 8.705, 6.02], [2.508, 1.755, 11.268], [0.956, 5.918, 9.229], [10.054, 8.876, 12.858], [8.688, 0.586, 9.254], [6.614, 5.7, 10.14], [3.019, 8.392, 10.42], [1.954, 4.059, 11.531], [7.601, 5.665, 6.102], [6.919, 4.729, 8.856], [7.81, 1.93, 9.867], [7.754, 9.085, 11.701], [7.612, 5.646, 7.724], [4.073, 5.97, 10.498], [9.173, 5.46, 5.656], [1.097, 0.57, 14.383], [2.057, 3.175, 7.643], [10.387, 9.056, 6.063], [0.229, 9.693, 10.246], [5.102, 0.3, 6.048], [5.459, 6.034, 11.359], [5.566, 8.991, 8.398], [1.434, 4.619, 10.117], [2.399, 10.342, 13.779], [0.968, 5.21, 16.985], [7.103, 7.134, 5.565], [5.663, 7.594, 11.803], [1.957, 2.213, 5.229], [6.984, 7.491, 15.15], [1.336, 4.87, 5.746], [6.047, 9.295, 9.885], [2.888, 2.272, 18.463], [3.396, 3.141, 11.54], [1.172, 5.403, 15.342], [2.71, 1.434, 9.704], [6.222, 1.694, 9.912], [5.273, 4.437, 14.634], [1.52, 9.637, 19.633], [8.518, 7.152, 20.136], [1.339, 7.227, 22.276], [5.264, 4.481, 16.785], [8.996, 4.326, 19.177], [8.339, 5.862, 23.752], [10.089, 4.562, 23.381], [4.842, 1.978, 22.279], [4.842, 5.859, 23.748], [10.008, 5.978, 19.641], [8.185, 9.765, 20.028], [2.955, 0.722, 19.671], [3.593, 8.247, 15.265], [6.587, 9.811, 23.378], [6.592, 4.566, 23.379], [2.358, 5.638, 17.759], [6.901, 0.826, 19.537], [6.588, 8.338, 21.986], [1.367, 6.957, 20.041], [1.338, 1.976, 22.28], [0.997, 4.343, 19.886], [1.338, 8.667, 23.801], [8.337, 0.609, 23.755], [7.854, 8.385, 18.482], [10.108, 10.387, 19.649], [10.087, 9.813, 23.379], [3.09, 3.088, 21.994], [10.09, 3.088, 21.993], [8.336, 8.668, 23.798], [4.843, 3.419, 23.805], [5.647, 8.404, 14.931], [1.966, 8.551, 16.522], [3.953, 7.051, 19.564], [6.645, 5.897, 15.216], [4.836, 0.609, 23.751], [10.089, 8.338, 21.989], [3.089, 8.34, 21.989], [4.536, 1.934, 16.41], [8.339, 7.226, 22.274], [5.025, 6.117, 18.041], [1.108, 1.645, 20.236], [4.838, 7.227, 22.274], [3.09, 4.562, 23.381], [6.863, 6.552, 18.244], [1.34, 5.858, 23.749], [7.916, 8.095, 16.342], [4.857, 2.818, 18.068], [4.237, 7.6, 17.039], [6.164, 2.808, 14.141], [2.718, 5.286, 19.828], [4.485, 4.513, 19.288], [8.34, 3.419, 23.805], [6.682, 10.002, 18.039], [10.086, 5.81, 21.793], [8.683, 1.769, 20.093], [8.339, 1.976, 22.28], [6.801, 2.323, 18.148], [1.339, 3.416, 23.808], [3.082, 0.561, 21.794], [10.274, 1.073, 18.021], [3.089, 5.811, 21.794], [10.085, 0.56, 21.795], [2.59, 8.282, 18.46], [4.839, 8.667, 23.802], [6.586, 0.561, 21.794], [10.339, 2.836, 19.074], [4.931, 1.553, 20.022], [1.336, 0.608, 23.753], [6.591, 5.811, 21.791], [6.592, 3.089, 21.991], [3.088, 9.814, 23.379], [3.516, 6.356, 14.433], [2.194, 1.941, 16.186], [9.773, 8.863, 18.261], [9.894, 0.992, 12.6], [1.8, 5.121, 12.738], [5.964, 2.055, 12.042], [7.899, 4.556, 17.107], [3.74, 9.858, 18.497], [8.493, 7.871, 9.646], [8.13, 2.085, 11.484], [6.09, 0.363, 15.632], [10.264, 6.131, 17.555], [8.275, 10.277, 14.109], [10.196, 9.264, 15.956], [3.634, 10.347, 14.816], [1.231, 8.261, 11.595], [7.947, 7.588, 13.818]]}, "structure_after_r2SCAN": {"cell_angstrom": [10.5, 10.5, 29.0], "elements": "O O O O O O O O O O Si O O Si O Si O Si Si Si O O Si O Si Si O O O O O O O O O Si Si Si Si O O O O Si Si Si Si O O O O O O Si O Si Si Si O Si Si O O O Si O O O O O O O Hf O O Hf O O O Hf Hf O Hf O Hf Hf Hf Hf O Hf O O Hf O O O Hf Hf Hf O O O O O O O O O O O O Hf Hf O Hf Hf O O O Hf O O Hf O O O O O Hf O O O O O O Hf O O Hf O O O O Hf O Sr O Sr O Y Sr O Sr O Sr O O Sr O Y O", "tags": "00000010100110011001011100111000000101111111001101010010101110101011111111121122221111221121212211222221111222121122121111112121212212212211222211111111111111111", "positions_angstrom": [[5.554, 1.892, 6.168], [6.562, 4.452, 5.66], [10.26, 9.547, 7.605], [0.335, 1.472, 8.724], [4.855, 10.169, 7.532], [3.696, 0.195, 5.192], [0.158, 6.795, 10.283], [0.95, 10.071, 5.278], [2.439, 8.801, 13.432], [6.982, 8.707, 7.633], [5.445, 3.518, 6.462], [3.485, 3.9, 14.29], [5.655, 10.33, 12.323], [2.313, 3.588, 6.096], [0.058, 5.784, 7.871], [3.553, 7.176, 9.552], [1.224, 2.606, 11.69], [0.138, 5.9, 6.256], [1.889, 1.726, 8.328], [8.625, 9.071, 13.09], [4.656, 7.613, 8.438], [2.346, 6.537, 8.668], [2.642, 5.25, 14.069], [8.006, 3.501, 9.204], [2.177, 0.62, 5.652], [10.296, 10.442, 8.934], [0.72, 3.572, 16.916], [2.983, 0.628, 12.234], [5.595, 4.828, 12.492], [8.821, 9.131, 5.575], [3.919, 3.954, 6.004], [5.776, 3.847, 8.052], [0.394, 7.495, 5.907], [2.238, 0.575, 7.26], [6.264, 9.827, 5.392], [6.192, 9.09, 11.51], [7.304, 8.705, 6.02], [2.612, 1.793, 11.226], [0.968, 5.906, 9.221], [10.206, 9.144, 12.852], [8.691, 0.553, 9.137], [6.649, 5.69, 10.128], [3.056, 8.383, 10.438], [2.032, 4.074, 11.406], [7.601, 5.665, 6.102], [6.919, 4.729, 8.856], [7.875, 1.896, 9.783], [7.857, 9.107, 11.613], [7.612, 5.646, 7.724], [4.123, 5.964, 10.513], [9.173, 5.46, 5.656], [1.33, 0.63, 14.285], [2.057, 3.175, 7.643], [10.387, 9.056, 6.063], [0.229, 9.594, 10.169], [5.102, 0.3, 6.048], [5.52, 5.963, 11.382], [5.566, 8.991, 8.398], [1.406, 4.542, 10.01], [2.636, 10.385, 13.697], [1.252, 5.119, 16.755], [7.103, 7.134, 5.565], [5.783, 7.526, 11.814], [1.957, 2.213, 5.229], [7.24, 7.399, 14.941], [1.336, 4.87, 5.746], [6.058, 9.253, 9.886], [3.302, 2.043, 18.038], [3.47, 3.208, 11.338], [1.407, 5.337, 15.123], [2.721, 1.393, 9.676], [6.29, 1.649, 9.865], [5.564, 4.11, 14.654], [1.84, 9.544, 19.391], [8.848, 7.057, 19.892], [1.625, 7.115, 22.004], [5.824, 4.467, 16.722], [9.25, 4.254, 18.866], [8.624, 5.75, 23.48], [10.375, 4.45, 23.108], [5.127, 1.866, 22.007], [5.127, 5.747, 23.476], [10.303, 5.854, 19.411], [8.503, 9.668, 19.789], [3.275, 0.604, 19.403], [3.871, 8.232, 15.126], [6.873, 9.699, 23.106], [6.877, 4.454, 23.107], [2.667, 5.417, 17.515], [7.164, 0.661, 19.291], [6.873, 8.226, 21.714], [1.683, 6.826, 19.759], [1.624, 1.864, 22.008], [1.264, 4.205, 19.617], [1.623, 8.555, 23.529], [8.623, 0.497, 23.483], [8.196, 8.278, 18.259], [10.422, 10.283, 19.398], [10.373, 9.701, 23.107], [3.376, 2.976, 21.722], [10.375, 2.976, 21.72], [8.622, 8.556, 23.526], [5.128, 3.306, 23.533], [5.93, 8.375, 14.825], [2.264, 8.473, 16.392], [4.276, 6.916, 19.417], [6.874, 5.815, 14.926], [5.121, 0.497, 23.479], [10.375, 8.226, 21.717], [3.375, 8.227, 21.717], [4.899, 2.388, 15.851], [8.624, 7.114, 22.001], [5.38, 6.052, 17.929], [1.412, 1.558, 19.922], [5.124, 7.115, 22.002], [3.376, 4.45, 23.109], [7.204, 6.489, 18.076], [1.625, 5.746, 23.477], [8.26, 7.874, 16.132], [5.196, 2.776, 17.811], [4.491, 7.403, 16.841], [6.75, 2.742, 13.957], [2.994, 5.125, 19.596], [4.772, 4.357, 19.069], [8.626, 3.307, 23.533], [6.933, 9.796, 17.831], [10.372, 5.698, 21.521], [8.926, 1.685, 19.806], [8.625, 1.864, 22.008], [7.002, 1.982, 17.752], [1.624, 3.304, 23.536], [3.367, 0.448, 21.522], [10.519, 0.967, 17.752], [3.375, 5.699, 21.522], [10.37, 0.448, 21.523], [2.911, 8.155, 18.299], [5.124, 8.555, 23.53], [6.872, 0.449, 21.522], [10.548, 2.722, 18.808], [5.217, 1.477, 19.774], [1.622, 0.496, 23.481], [6.876, 5.698, 21.519], [6.877, 2.977, 21.719], [3.373, 9.702, 23.107], [3.634, 6.488, 14.168], [2.492, 2.094, 15.855], [10.113, 8.761, 18.037], [9.835, 1.419, 13.02], [1.917, 5.19, 12.558], [6.104, 1.962, 11.984], [8.362, 4.795, 16.726], [4.132, 9.686, 18.358], [8.569, 7.858, 9.614], [8.266, 1.995, 11.373], [6.367, 0.357, 15.558], [10.581, 6.073, 17.327], [8.299, 10.317, 14.058], [10.54, 9.199, 15.766], [3.848, 10.377, 14.774], [1.259, 8.278, 11.589], [8.197, 7.606, 13.616]]}, "run_times": ["melt and quench of 2 cells with the learned potential PET-MAD, 64 runs (161 atoms): 2,506 to 7,075 s each on 4 vCPUs (AMD EPYC, Intel Xeon).", "r²SCAN relaxation, 128 runs (161 atoms): 135 to 1,122 s each on 16 vCPUs (AMD EPYC, Intel Xeon).", "HSE06 single point, 4 runs (161 atoms): 545 to 1,214 s each on 16 vCPUs (AMD EPYC, Intel Xeon)."]}